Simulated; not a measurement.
{"formula": "TlAg2MoBr8", "space_group": "P-1", "property": "electric field gradients and quadrupole couplings", "method": {"name": "r²SCAN+U+rVV10 (U = 2.7 eV on Mo)", "program": "dft", "known_error": "In our tests on 74 crystals, none a known magnet or with a U, 83 quadrupole couplings lay typically 10% from the measured ones, but small ones can be far off, and in four salts with nearly degenerate d orbitals Fe's Mössbauer splittings were mostly 1.6 to 3 times too large."}, "notes": ["The gradients are for atoms at rest. Vzz is the tensor's principal value of largest size. A coupling is the size of eQVzz/h, for the isotope's tabulated quadrupole moment Q (Stone, IAEA, INDC(NDS)-0833, 2021). A site's number counts its element's sites in the structure's order.", "Spin–orbit coupling is left out, which can move the gradients at and beside Tl. In our tests it moved some heavy elements' by next to nothing, and Bi's in Bi₂Se₃ by over half.", "We haven't compared a gradient at Tl with measurement, so the known error doesn't cover it.", "The gradients are those of the magnetic state, whose order, uneven filling of the orbitals or slight distortion can give a site a gradient or an asymmetry that the structure's symmetry forbids. Where it makes a site's atoms differ, the largest is given. An NQR line leaves out the hyperfine field of that order, which would split it.", "The remaining notes are on the crystal's structure and ground state.", "r²SCAN+U+rVV10 can choose the wrong magnetic order, or give one to a crystal that really has none."], "caution": "The crystal's structure or ground state is in some doubt; see the notes after the results.", "values": {"sites": {"Tl": {"Vzz_1e21_V_per_m2": -20.3, "asymmetry": 0.54}, "Ag": {"Vzz_1e21_V_per_m2": 3.2, "asymmetry": 0.34}, "Mo": {"Vzz_1e21_V_per_m2": -5.22, "asymmetry": 0.14, "isotope": "95Mo", "quadrupole_coupling_size_MHz": 2.78, "highest_NQR_line_MHz": 0.83}, "Br1": {"Vzz_1e21_V_per_m2": -18.7, "asymmetry": 0.49, "Vzz_axis": "towards a neighbouring Ag", "isotope": "79Br", "quadrupole_coupling_size_MHz": 139, "highest_NQR_line_MHz": 72.5}, "Br2": {"Vzz_1e21_V_per_m2": -20.1, "asymmetry": 0.46, "Vzz_axis": "towards a neighbouring Ag", "isotope": "79Br", "quadrupole_coupling_size_MHz": 150, "highest_NQR_line_MHz": 77.5}, "Br3": {"Vzz_1e21_V_per_m2": 18.6, "asymmetry": 0.07, "Vzz_axis": "towards a neighbouring Mo", "isotope": "79Br", "quadrupole_coupling_size_MHz": 139, "highest_NQR_line_MHz": 69.6}, "Br4": {"Vzz_1e21_V_per_m2": 35.7, "asymmetry": 0.01, "Vzz_axis": "towards a neighbouring Tl", "isotope": "79Br", "quadrupole_coupling_size_MHz": 266, "highest_NQR_line_MHz": 133}}}, "structure": {"cell": {"a": 6.981, "b": 6.574, "c": 7.999, "alpha": 72.05, "beta": 89.94, "gamma": 79}, "sites": [["Tl", "1a", 0, 0, 0], ["Ag", "2i", 0.498, 0.0065, 0.254], ["Mo", "1b", 0, 0, 0.5], ["Br", "2i", 0.1042, 0.2564, 0.2037], ["Br", "2i", 0.1094, 0.2493, 0.6696], ["Br", "2i", 0.3487, 0.7504, 0.5607], ["Br", "2i", 0.3605, 0.7516, 0.0645]], "relaxed_in": "r²SCAN+U+rVV10 (U = 2.7 eV on Mo)", "starting_structure": "a calculated one from the Alexandria database"}, "ground_state": {"method": "r²SCAN+U+rVV10", "program": "dft", "energy_above_hull_meV_per_atom": 9, "magnetic_order": "antiferromagnetic"}, "notes_on_the_results": {"notes": ["By Löwdin's projections, Br1's p orbital along the axis of Vzz holds 1.89 electrons, and the two across it 1.71 each on average; Br2's p orbital along the axis of Vzz holds 1.89 electrons, and the two across it 1.71 each on average; Br4's p orbital along the axis of Vzz holds 1.56 electrons, and the two across it 1.89 each on average. These counts move charge from anions to cations, so they compare only between sites with like neighbours, and to about 0.03 electron. In our tests such counts followed large changes of a gradient, but not always those of about 10%.", "The remaining notes are on the crystal's structure and ground state.", "The crystal's relaxation moved far from the starting structure.", "The gap in r²SCAN+U+rVV10 may be too narrow, but a U on Mo or W can also open a gap in a crystal that is really a metal."]}, "run_times": {"this_property": ["r²SCAN+U+rVV10 single point with electric field gradients (24 atoms, 72 k-points, spin-polarised): 83 s on 16 vCPUs (Intel Xeon).", "r²SCAN+U+rVV10 single point (24 atoms, 72 k-points, spin-polarised): 1.8 min on 16 vCPUs (Intel Xeon).", "Together these used 51 vCPU-minutes."]}}